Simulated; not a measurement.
{"formula": "Sc3Cu2In", "space_group": "P4/mmm", "property": "plasma frequency and Fermi velocity", "method": {"name": "r²SCAN", "program": "The DFT code and BoltzTraP2 26.3.1", "known_error": "In our tests on 28 metals, its plasma frequencies missed the measured ones by 13% in the median and were mostly too high, most of all in the magnets Fe and FeSn, at 1.7 and 2.6 times the measured."}, "notes": ["BoltzTraP2 interpolated the bands from 1125 irreducible k-points. The sums over the Fermi surface are at 300 K, without spin–orbit coupling. The plasma frequency is Drude's, unscreened. All electrons are taken to have one mean free path λ, which isn't calculated. Correlations that make electrons heavier are left out."], "values": {"plasma_frequency_eV": 4.45, "rms_fermi_velocity_1e5_m_per_s": 4.69, "resistivity_times_mean_free_path_1e-16_ohm_m2": 11.9, "lowest_plasma_frequency_eV": 4.08, "highest_plasma_frequency_eV": 4.63, "resistivity_times_mean_free_path_along_best_axis_1e-16_ohm_m2": 11.2, "resistivity_times_mean_free_path_along_worst_axis_1e-16_ohm_m2": 13.6}, "structure": {"cell": {"a": 3.278, "c": 10.472}, "sites": [["Sc", "1a", 0, 0, 0], ["Sc", "2g", 0, 0, 0.3031], ["Cu", "2h", 0.5, 0.5, 0.1528], ["In", "1d", 0.5, 0.5, 0.5]], "relaxed_in": "r²SCAN", "starting_structure": "a calculated one from the Alexandria database"}, "ground_state": {"method": "r²SCAN", "program": "dft", "energy_above_hull_meV_per_atom": 21, "magnetic_order": "none"}, "notes_on_the_results": {"notes": ["The plasma frequency is 4.63 eV in the ab plane and 4.08 along c, with a root mean square of 4.45. On their own k-mesh, these sums have 0.65 states per eV and atom at the Fermi level.", "The resistivity times λ is 11.2 × 10⁻¹⁶ Ω m² in the ab plane and 13.6 along c, with a harmonic mean of 11.9."]}, "run_times": {"this_property": ["r²SCAN single point with band energies, 2 runs (6 atoms, 392 k-points): 12 s (bands at 72 k-points) and 15 s (bands at 180 k-points) on 4 vCPUs (AMD EPYC).", "r²SCAN single point with band energies, 5 runs (6 atoms, 392 k-points): from 7 s (bands at 424 k-points) to 11 s (bands at 1,125 k-points) on 16 vCPUs (AMD EPYC), summing to 48 s.", "BoltzTraP2, band interpolation and Boltzmann transport, 4 runs (6 atoms, 5 bands): from 6 s (72 irreducible k-points) to 13 s (1,125 irreducible k-points) on 4 vCPUs (AMD EPYC), summing to 31 s.", "Together these used 17 vCPU-minutes."]}}